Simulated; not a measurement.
{"formula": "Y8CuGa2", "space_group": "C2/m", "property": "magnetic ground state among collinear orders", "method": {"name": "r²SCAN", "program": "dft", "known_error": "On metals with no moment on V to Ni or in an f shell in our tests, it told rightly whether a magnet has a net moment or is an antiferromagnet in 4 of 7, gave moments to 7 of 18 that have no magnetic order, and made weak magnets' moments several times too large. Its competing phases and elements may have used any of our builds. Put on one zero, their energies agreed within 0.13 meV per atom in nine of ten, but about one magnetic run in fifty ended in another state."}, "notes": ["The moments are spins alone, and a site's is that within a sphere whose radius is about 0.4 of its atom's shortest bond.", "A label such as Y1 counts that element's sites, in the structure's order."], "caution": "Some of these results are doubtful; see the notes after them.", "values": {"magnetic_order": "antiferromagnetic", "kind_of_order_is_decided_in_this_method": true, "net_moment_μB_per_formula_unit": 0.0, "site_moments_μB": {"Y1": [0.13, -0.13], "Y2": [0.15, -0.15], "Y3": [0.12, -0.12], "Y4": [0.05, -0.05], "Ga": [0.02, -0.02]}, "list_of_orders": [{"order": "the ground state's order (spins opposed in all of the Y1–Y1 pairs at 3.56 Å, all of the Y1–Y2 pairs at 4.81 Å, all of the Y2–Y2 pairs at 5.93 Å and none at 6.67 Å)", "energy_meV_per_magnetic_atom": -2.7}, {"order": "parallel spins", "energy_meV_per_magnetic_atom": 0}, {"order": "spins opposed in none of the Y2–Y2 pairs at 5.93 Å and all at 6.67 Å", "energy_meV_per_magnetic_atom": 2.9}]}, "structure": {"cell": {"a": 18.535, "b": 4.935, "c": 6.689, "beta": 103.63}, "sites": [["Y", "4i", 0.091, 0, 0.4584], ["Y", "4i", 0.1574, 0, 0.9774], ["Y", "4i", 0.2914, 0, 0.6802], ["Y", "4i", 0.4743, 0, 0.215], ["Cu", "2a", 0, 0, 0], ["Ga", "4i", 0.3142, 0, 0.2541]], "relaxed_in": "r²SCAN", "starting_structure": "a calculated one from the Alexandria database"}, "ground_state": {"method": "r²SCAN", "program": "dft", "energy_above_hull_meV_per_atom": 74}, "notes_on_the_results": {"notes": ["By their coarse meshes of k-points, the list's energies can be several meV off.", "Spins are parallel out to 3.53 Å, and opposed in all of the Y1–Y1 pairs at 3.55 Å and in none of the Y1–Y3 pairs at 3.56 Å. Each spin is spread over several atoms or lies between them. The spin density's absolute value adds up to 2.56 μB per formula unit, and the moments within atomic spheres, without their signs, to 0.96. The state that counts as parallel spins has a net moment of 1.47 μB per formula unit. DFT often gives a metal weak moments that the real one lacks, so this one's may not be real.", "This is the lowest state found from 17 collinear starts. The list's distances and energies, per magnetic atom, are from rougher runs with fewer k-points, on the structure relaxed from parallel spins. With the two compared states relaxed and with the full k-points, this state lies 2.9 meV per magnetic atom below parallel spins. Most of the moment lies outside the spheres of the atoms that count as magnetic, so these energies aren't couplings between those atoms' spins. The list leaves out the starts that lost their opposed spins, or that were compared only on other k-points, and some higher states. On the structure relaxed from parallel spins, this order lies 2.1 meV per magnetic atom below them with the full k-points, and 2.2 below them with a finer mesh. The atoms that count as magnetic here are 3/4 of the Y."]}}